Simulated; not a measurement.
{"formula": "Bi3Mn4O12(NO3)", "space_group": "P312", "property": "relaxed structure and formation energy", "method": {"name": "r²SCAN+U+rVV10 (U = 1.7 eV on Mn)", "program": "dft", "known_error": "On oxides and halides with a U in our tests, it missed measured formation enthalpies by 0.03 eV per atom and volumes by 2% on average. Its competing phases and elements may have used one too. Put on one zero, their energies agreed within 0.13 meV per atom in nine of ten, but about one magnetic run in fifty ended in another state."}, "notes": ["A learned potential took the relaxation's first steps, and DFT finished it. No distortion of lower symmetry was looked for, except any that an order of spins or orbitals brings, so the crystal may be unstable against one.", "The values with spin–orbit coupling rest on a further run, with no atom moved and the spins started along c. All the others leave it out. In our tests on four compounds of Pb, formation energies lay 0.12 eV per atom below measured enthalpies on average without the coupling, and 0.03 below with it.", "The hull is built from a list of measured and predicted phases of these elements, in the same method. Most of those were relaxed by a learned potential and then loosely by DFT, which in a few left the potential's cell as it was.", "The energies of the metals with a U, and of O₂, F₂ and Cl₂, each have a shift that is fitted to measured formation enthalpies.", "A label such as Bi1 counts that element's sites, in the structure's order.", "The relaxed crystal is itself among the listed phases, one from the Materials Project.", "Its gap is called direct or indirect in the zone of the magnetic cell, which is twice as large as the crystal's primitive cell and folds its bands.", "In our tests on oxides, the gap in r²SCAN with a U missed measured ones by 0.5 eV on average, and was about as often too wide as too narrow.", "With spin–orbit coupling a gap in r²SCAN+U+rVV10 is usually too narrow, so it needn't be nearer the real one than the gap without.", "r²SCAN+U+rVV10 can choose the wrong magnetic order, or give one to a crystal that really has none."], "caution": "Some of these results are doubtful; see the notes after them.", "values": {"formation_energy_eV_per_atom": -1.532, "energy_above_hull_meV_per_atom": 0, "band_gap_eV": 1.58, "gap_is_direct": true, "least_direct_gap_eV": 1.58, "density_g_per_cm3": 6.58, "volume_Å3_per_atom": 12.08, "magnetic_order": "antiferromagnetic", "kind_of_order_is_decided_in_this_method": true, "net_moment_μB_per_formula_unit": 0.0, "formation_energy_with_spin_orbit_eV_per_atom": -1.472, "band_gap_with_spin_orbit_eV": 1.46, "dimensions_of_bonding": 2, "is_polar": false, "nearest_neighbours_Å": {"N–O": 1.25, "Mn–O": 1.85, "Bi–O": 2.12}, "neighbours": {"Bi1": "6 O at 2.35 Å [BiO₆ octahedron, angles 87 to 93°]", "Bi2": "3 O at 2.12 Å [BiO₃ trigonal pyramid]", "Mn1 and Mn2": "6 O at 1.85 to 1.93 Å [MnO₆ octahedron, angles 81 to 95°]", "N": "3 O at 1.25 Å", "O1": "1 N at 1.25 Å", "O2 and O3": "2 Mn at 1.85 to 1.93 Å (96 to 101° apart) and 1 Bi at 2.12 to 2.35 Å"}, "shortest_distances_of_other_pairs_Å": {"Mn–Mn": 2.86, "Bi–Mn": 3.62, "Bi–Bi": 3.74}, "lowest_mixture_of_other_formulas": [{"formula": "Bi3Mn3O11", "space_group": "Pn-3", "share_of_atoms": 0.528, "formation_energy_eV_per_atom": -1.662, "structure_is_by_analogy": true}, {"formula": "MnO2", "space_group": "P4_2/mnm", "share_of_atoms": 0.242, "formation_energy_eV_per_atom": -1.849, "structure_is_from": "the Materials Project"}, {"formula": "BiO(NO3)", "space_group": "Pcca", "share_of_atoms": 0.224, "formation_energy_eV_per_atom": -0.85, "structure_is_by_analogy": true}, {"formula": "N2", "share_of_atoms": 0.006}], "energy_above_that_mixture_meV_per_atom": -17}, "structure": {"cell": {"a": 4.961, "c": 13.037}, "sites": [["Bi", "1a", 0, 0, 0], ["Bi", "2g", 0, 0, 0.3565], ["Mn", "2h", "1/3", "2/3", 0.1862], ["Mn", "2i", "2/3", "1/3", 0.1866], ["N", "1d", "1/3", "2/3", 0.5], ["O", "3k", 0.4792, 0.5208, 0.5], ["O", "6l", 0.0008, 0.3634, 0.7297], ["O", "6l", 0.3762, 0.0003, 0.1093]], "relaxed_in": "r²SCAN+U+rVV10 (U = 1.7 eV on Mn)", "before_relaxation": {"source": "a calculated one from the Open Quantum Materials Database", "space_group": "P312", "cell": {"a": 4.989, "c": 12.943}, "sites": [["Bi", "1a", 0, 0, 0], ["Bi", "2g", 0, 0, 0.3607], ["Mn", "2h", "1/3", "2/3", 0.1883], ["Mn", "2i", "2/3", "1/3", 0.1888], ["N", "1d", "1/3", "2/3", 0.5], ["O", "3k", 0.4801, 0.5199, 0.5], ["O", "6l", 0.0008, 0.3654, 0.7256], ["O", "6l", 0.3761, 0.0006, 0.1091]]}}, "notes_on_the_results": {"notes": ["Through its 6 O, Bi1 shares corners with 12 Mn. Through its 3 O, Bi2 shares corners with 6 Mn. Through its 6 O, each Mn shares edges with 3 Mn, and corners with 6 Bi. Through its 3 O, N shares no corner.", "The strongest bonds, judged by their lengths, form layers and separate NO₃ groups, and the shortest contact between those is O–O at 2.79 Å. That joins two of one kind of part, and not parts of different kinds.", "The formation energy is relative to rhombohedral Bi, Mn's fitted energy, N₂ molecules and O₂'s fitted energy.", "No other structure of this formula was found to lie lower.", "In rougher runs, whose k-points may differ, another magnetic order lies only 2.8 meV per Mn above the one that is given, and has a gap in r²SCAN+U+rVV10 that is about 0.4 eV wider.", "Occupations of the d shells' natural orbitals, out of 1 for each spin, with U = 1.7 eV on Mn: Mn1, majority 0.99 × 3, 0.48 × 2 and minority 0.33, 0.32, 0.14, 0.13 × 2; Mn2, majority 0.99 × 3, 0.48 × 2 and minority 0.33, 0.32, 0.14, 0.13 × 2.", "Its band edges weren't searched for again with spin–orbit coupling, so its gap with that may be too wide."]}, "run_times": {"relaxation_and_ground_state": ["The learned potential PET-OMat, first guess at the structure, which DFT may not use (23 atoms): 9 s on 4 vCPUs (Intel Xeon).", "r²SCAN+U+rVV10 single point, 5 runs (23 atoms): from 18 s (48 k-points, spin-polarised, light settings) to 28 s (48 k-points, spin-polarised) on 4 vCPUs (AMD EPYC), summing to 1.8 min.", "r²SCAN+U+rVV10 single point, 17 runs (spin-polarised, light settings): from 9 s (23 atoms, 48 k-points) to 31 s (46 atoms, 36 k-points) on 16 vCPUs (AMD EPYC), summing to 5.0 min.", "r²SCAN+U+rVV10 relaxation, 7 runs (spin-polarised): from 26 s (23 atoms, 147 k-points, 2 steps) to 1.9 min (46 atoms, 128 k-points, 2 steps) on 16 vCPUs (AMD EPYC), summing to 5.3 min.", "r²SCAN+U+rVV10 single point with band energies, 3 runs (46 atoms, spin-polarised): from 36 s (12 k-points, bands at 9 k-points) to 2.4 min (128 k-points, bands at 52 k-points) on 16 vCPUs (AMD EPYC), summing to 4.5 min.", "r²SCAN+U+rVV10+SOC single point with band energies (46 atoms, 12 k-points, bands at 9 k-points): 8.9 min on 16 vCPUs (AMD EPYC).", "Together these used 6.5 vCPU-hours."]}}